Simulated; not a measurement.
{"formula": "Zr7Ag", "space_group": "Fm-3m", "property": "relaxed structure and formation energy", "method": {"name": "r²SCAN", "program": "dft", "known_error": "On alloys and other crystals with few anions or none in our tests, it missed measured formation enthalpies by 0.05 eV per atom and volumes by 1.5% on average. Its competing phases and elements may have used any of our builds. Put on one zero, their energies agreed within 0.13 meV per atom in nine of ten, but about one magnetic run in fifty ended in another state."}, "notes": ["A learned potential took the relaxation's first steps, and DFT finished it. No distortion of lower symmetry was looked for, except any that an order of spins or orbitals brings, so the crystal may be unstable against one.", "The hull is built from a list of measured and predicted phases of these elements, in the same method. Most of those were relaxed by a learned potential and then loosely by DFT, which in a few left the potential's cell as it was.", "In our tests the cohesive energies of 22 transition metals missed by 0.4 eV per atom on average, and a compound carries its elements' errors in proportion.", "The states at the Fermi level are averaged over about 0.1 eV.", "A label such as Zr1 counts that element's sites, in the structure's order.", "The formation energy is relative to ω-Zr (lower in r²SCAN than its usual form) and fcc Ag.", "Our list of phases has no other structure of this formula, so none was compared."], "structure": {"cell": {"a": 8.95}, "sites": [["Zr", "4a", 0, 0, 0], ["Zr", "24d", 0, 0.25, 0.25], ["Ag", "4b", 0.5, 0.5, 0.5]], "relaxed_in": "r²SCAN", "before_relaxation": {"source": "a calculated one from the Alexandria database", "space_group": "Fm-3m", "cell": {"a": 8.957}, "sites": [["Zr", "4a", 0, 0, 0], ["Zr", "24d", 0, 0.25, 0.25], ["Ag", "4b", 0.5, 0.5, 0.5]]}}, "values": {"formation_energy_eV_per_atom": 0.106, "energy_above_hull_meV_per_atom": 142, "cohesive_energy_eV_per_atom": 5.23, "band_gap_eV": 0.0, "states_at_fermi_level_per_eV_per_atom": 1.75, "unenhanced_sommerfeld_coefficient_mJ_per_K2_per_mol_of_atoms": 4.12, "density_g_per_cm3": 6.92, "volume_Å3_per_atom": 22.4, "magnetic_order": "none", "dimensions_of_bonding": 3, "is_polar": false, "nearest_neighbours_Å": {"Zr–Ag": 3.16, "Zr–Zr": 3.16}, "neighbours": {"Zr1": "12 Zr at 3.16 Å [cuboctahedron]", "Zr2": "10 Zr at 3.16 Å and 2 Ag at 3.16 Å [cuboctahedron]", "Ag": "12 Zr at 3.16 Å [cuboctahedron]"}, "lowest_mixture_of_other_formulas": [{"formula": "Zr", "share_of_atoms": 0.625}, {"formula": "Zr2Ag", "space_group": "I4/mmm", "share_of_atoms": 0.375, "formation_energy_eV_per_atom": -0.097, "structure_is_from": "the Materials Project"}], "energy_above_that_mixture_meV_per_atom": 142}, "notes_on_the_results": {"notes": ["No lower state came from starting with parallel or opposed spins. The first, coarse run had moments, which died in the relaxation."]}, "run_times": {"relaxation_and_ground_state": ["The learned potential PET-MAD, first guess at the structure, which DFT may not use (8 atoms): 13 s on 4 vCPUs (AMD EPYC).", "r²SCAN single point, 16 runs: from 7 s (8 atoms, 6×6×6 k-mesh, light settings) to 51 s (16 atoms, 108 k-points, spin-polarised, light settings) on 4 vCPUs, summing to 4.9 min.", "r²SCAN relaxation, 2 runs (8 atoms, 6×6×6 k-mesh, spin-polarised, 4 steps): 10 to 32 s each on 4 vCPUs.", "r²SCAN single point with band energies (8 atoms, 7×7×7 k-mesh, bands at 68 k-points): 9 s on 4 vCPUs (AMD EPYC).", "Together these used 24 vCPU-minutes."]}}